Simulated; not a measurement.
{"formula": "Cs4TlPu3O12", "space_group": "C2/m", "property": "effective masses", "method": {"name": "r²SCAN without spin–orbit coupling or phonons, as the bare bands' conductivity masses, averaged over each edge's carriers at 300 K", "program": "The DFT code and BoltzTraP2 26.3.1"}, "notes": ["A carrier's mass is the harmonic mean over directions.", "The distance to the next band is the least at one k-point, among the states within 0.1 eV of the edge.", "A density-of-states mass is that of one band with both spins which would hold as many carriers.", "The moments are held in their order, which a real crystal may have lost at 300 K. Another order, even of nearly the same energy, can halve or double a heavy mass.", "In reality an actinide's 5f bands are much changed by spin–orbit coupling and by correlation, which are left out, so the figures for any edge that is made of them are only a rough guide.", "Coordinates of k are in the reciprocal axes of the conventional cell.", "The remaining notes are on the crystal's structure and ground state.", "A partly filled 5f shell has several states in r²SCAN, and a calculation can end in one that is up to 0.1 eV per atom above the lowest, with another gap and another ranking of the magnetic orders. An order of the 5f electrons can distort a crystal far more here than it really does: in our tests it strained a cubic one by 3.5%.", "r²SCAN puts the filled 5f levels of plutonium too high and the empty ones too low, so the real gap may be much wider than r²SCAN's, as it was by 1.5 to 2 eV in our tests of three dioxides.", "r²SCAN can choose the wrong magnetic order, or give one to a crystal that really has none."], "caution": "Some of these results are doubtful; see the notes after them.", "values": {"electron_mass_mₑ": 3.1, "electron_masses_by_direction_mₑ": {"at 9° from the normal to the bc plane": 2.2, "at 9° from c": 3.8, "along b": 4.2}, "electron_density_of_states_mass_mₑ": 1.9, "effective_density_of_conduction_states_at_300_K_per_cm3": 6.6e+19, "conduction_bottom_at": "Γ", "distance_to_the_next_conduction_band_of_its_spin_eV": 0.34, "distance_to_the_conduction_bottom_of_the_other_spin_eV": 0.4, "hole_mass_mₑ": 5.9, "hole_masses_by_direction_mₑ": {"at 8° from [101]": 3.6, "at 2° from [10−1]": 7.1, "along b": 11}, "hole_density_of_states_mass_mₑ": 3.3, "effective_density_of_valence_states_at_300_K_per_cm3": 1.5e+20, "valence_top_at": "zone-boundary point k = (0, 1, 0)", "distance_to_the_next_valence_band_of_its_spin_eV": 0.06, "distance_to_the_valence_top_of_the_other_spin_eV": 0.56}, "structure": {"cell": {"a": 8.926, "b": 12.69, "c": 7.751, "beta": 125.01}, "sites": [["Cs", "2a", 0, 0, 0], ["Cs", "2b", 0, 0.5, 0], ["Cs", "4f", 0.25, 0.25, 0.5], ["Tl", "2c", 0, 0, 0.5], ["Pu", "2d", 0, 0.5, 0.5], ["Pu", "4e", 0.25, 0.25, 0], ["O", "4g", 0, 0.2497, 0], ["O", "4i", 0.2932, 0, 0.4995], ["O", "8j", 0.1189, 0.3808, 0.7383], ["O", "8j", 0.1463, 0.1488, 0.7975]], "relaxed_in": "r²SCAN", "starting_structure": "a calculated one from the Alexandria database"}, "ground_state": {"method": "r²SCAN", "program": "dft", "energy_above_hull_meV_per_atom": 31, "magnetic_order": "ferrimagnetic", "kind_of_order_is_decided_in_this_method": false}, "notes_on_the_results": {"notes": ["HSE06 puts the valence top at zone-boundary point k = (0.5, 0.5, −0.5), so the holes' masses may differ from these.", "The gap of these bands, 0.65 eV, is well under HSE06's, 2.09, so their edges may be other states than the real ones, or have other shapes.", "The remaining notes are on the crystal's structure and ground state.", "The crystal's structure is within 0.1 Å of space group I4/mmm.", "The crystal's relaxation began in space group Im-3m with 20 atoms in the primitive cell, and didn't keep that symmetry.", "The ground state's moments on plutonium are the spins alone, without the orbital moments that spin–orbit coupling brings. The real moments on plutonium, and their order, may be quite different, or they may vanish.", "The magnetic order is undecided, since the lowest states are too close to rank with confidence."], "on_the_method": {"known_error": "We have no test on magnets or on bands as narrow as its electrons' and holes', whose masses depend strongly on the functional, and whose real carriers often hop as small polarons."}}, "run_times": {"this_property": ["r²SCAN single point with band energies, 5 runs (20 atoms, 105 k-points, spin-polarised): from 91 s (bands at 100 k-points) to 3.3 min (bands at 288 k-points) on 16 vCPUs (Intel Xeon), summing to 12 min.", "BoltzTraP2, band interpolation and Boltzmann transport (20 atoms, 7 bands, 404 irreducible k-points): 6 s on 4 vCPUs (Intel Xeon).", "Together these used 3.3 vCPU-hours."]}}